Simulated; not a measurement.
{"formula": "ScRu2Bi", "space_group": "Fm-3m", "property": "orbital make-up of the electronic states", "method": {"name": "r²SCAN, with Löwdin's projections of the states", "program": "our DFT code", "known_error": "In our tests on 61 crystals, our DFT code and VASP agreed within 0.05 eV on a centre and 1 point on a share nine times in ten, but another choice of orbitals often changes a share by 10 to 60% of itself, and typically moves a centre by 0.1 eV, or by 0.3 for an early metal's d and 0.7 for a metal's p."}, "notes": ["Our DFT code projects the states on free atoms' orbitals, made orthogonal by Löwdin's method, and our own script averages over energy, so counts and shares are approximate.", "A shell's centre is the mean energy of the middle 80% of its filled states, over all its element's atoms, and its marks are the means around their 10% and 90% points. Its count includes its share of the bonds, so a formally empty shell has one too.", "Energies are from the Fermi level, and states are counted down to −12 eV, or −17 for Sc 3d, Bi 6s and Bi 6p. A shell may have gaps between its marks, so its centre is a mean and needn't be a level. Weight in a distant band can pull a mark far out, and the centre too.", "Densities of states are of both spins, and are converged to about 5%, except beside narrow peaks and in dips. Those at the Fermi level are averaged over about 0.1 eV, so beside a steep edge they take in its tail.", "The rest of the states lies in shells that aren't named, such as most elements' outer s, or in no orbital, as between the atoms. Most metals' empty p shells aren't projected on, so their neighbours' counts and shares take in part of that weight.", "The d shell of Sc is wide enough to take in part of the neighbours' states, so its weight in the filled states and at the Fermi level can be too high.", "These states are calculated without spin–orbit coupling, which would split Bi 6p."], "caution": "Some of these results are doubtful; see the notes after them.", "values": {"filled_shells": {"Sc 3d": {"electrons_per_atom": 1.9, "centre_eV": -2.91, "lower_mark_eV": -6.2, "upper_mark_eV": -1.4}, "Ru 4d": {"electrons_per_atom": 7.6, "centre_eV": -2.72, "lower_mark_eV": -4.8, "upper_mark_eV": -1.6}, "Bi 6s": {"electrons_per_atom": 1.5, "centre_eV": -12.82, "lower_mark_eV": -13.2, "upper_mark_eV": -9.0}, "Bi 6p": {"electrons_per_atom": 3.2, "centre_eV": -5.2, "lower_mark_eV": -6.5, "upper_mark_eV": -2.7}}, "states_at_the_fermi_level_per_eV_per_atom": 0.048, "mean_states_per_eV_per_atom_in_ranges_from_the_fermi_level": {"−1.5 to 0 eV": 0.26, "−0.3 to 0 eV": 0.022, "0 to 0.3 eV": 0.43, "0 to 1.5 eV": 0.75}, "shares_at_the_fermi_level_percent": {"Ru 4d": 91, "Bi 6p": 3, "Sc 3d": 2, "Bi 6s": 1, "the rest": 2}, "states_at_the_fermi_level_per_eV_per_atom_of_its_element": {"Sc 3d": 0.005, "Ru 4d": 0.087, "Bi 6s": 0.002, "Bi 6p": 0.006}}, "structure": {"cell": {"a": 6.465}, "sites": [["Sc", "4a", 0, 0, 0], ["Ru", "8c", 0.25, 0.25, 0.25], ["Bi", "4b", 0.5, 0.5, 0.5]], "relaxed_in": "r²SCAN", "starting_structure": "a calculated one from the Alexandria database"}, "ground_state": {"method": "r²SCAN", "program": "our DFT code", "energy_above_hull_meV_per_atom": 103, "magnetic_order": "none"}, "notes_on_the_results": {"notes": ["Averaged over about 0.1 eV, the curve that gives the ranges' means has 0.117 at its own Fermi level, so the figures at the Fermi level depend much on how the states are smeared and sampled.", "Within 1.5 eV of the Fermi level the density of states, per eV and atom and averaged over about 0.1 eV, is highest (2.18) at +0.40 eV. It stays above half of that from +0.28 to +0.58 eV. Within 1.5 eV of the Fermi level it is lowest (0.021) at −0.15 eV.", "The remaining notes are on the crystal's structure and ground state.", "The ground state's bands, in r²SCAN, touch or overlap only slightly, and that functional can close a real gap."]}, "run_times": {"this_property": ["Our DFT code, r²SCAN single point with density of states (4 atoms, 10×10×10 k-mesh, 18×18×18 k-mesh for the density of states): 16 s on 4 vCPUs (Intel Xeon)."]}}